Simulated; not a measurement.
{"formula": "Ba2V(BO3)2", "space_group": "C2/m", "property": "infrared spectrum", "method": {"name": "r²SCAN+U (U = 1 eV on V), from the harmonic vibrations at Γ and the Born charges, with those charges from Berry phases, and with the electronic permittivity in HSE06", "program": "dft", "known_error": "In our tests of r²SCAN on 200 measured infrared and Raman lines of 41 crystals, half of the frequencies were within 1.6% and nine in ten within 7%, soft ones worst, but no intensity was compared with a measurement; none of those tests was on a magnet."}, "notes": ["In our tests HSE06's electronic permittivity was 5% below the measured one in MnO, and 7 to 25% below PBEsol+U's in four oxides.", "By symmetry, the optical modes are 9Ag + 6Bg, seen in Raman spectra alone; and 6Au + 9Bu, seen in infrared spectra alone.", "Only a few kinds of bond are examined in naming a mode's motion, so it may also stretch others.", "The magnetic order has less symmetry than the atoms, and the modes are averaged over its domains, so any splitting that it causes is left out.", "The lines are at their harmonic, transverse frequencies. Stability away from Γ wasn't calculated. Intensities are areas, averaged over directions and for a mole of the formula as it's written. A relative one has the largest as 100, and is null where symmetry forbids the line. Brackets give the direction of the field that is absorbed. Only the main shares of the kinetic energy are given.", "The remaining notes are on the crystal's structure and ground state.", "In our tests on oxides, the gap in r²SCAN with a U missed measured ones by 0.5 eV on average, and was about as often too wide as too narrow.", "r²SCAN+U can choose the wrong magnetic order, or give one to a crystal that really has none."], "caution": "Some of these results are doubtful; see the notes after them.", "structure": {"cell": {"a": 9.407, "b": 5.352, "c": 6.343, "beta": 118.47}, "sites": [["Ba", "4i", 0.2168, 0, 0.6785], ["V", "2a", 0, 0, 0], ["B", "4i", 0.4232, 0, 0.2323], ["O", "4i", 0.2654, 0, 0.1912], ["O", "8j", 0.0033, 0.2767, 0.2511]], "relaxed_in": "r²SCAN+U (U = 1 eV on V)", "starting_structure": "a calculated one from the Open Quantum Materials Database"}, "values": {"infrared_active_lines": 15, "strongest_line_cm-1": 1218, "its_intensity_km_per_mol": 2904, "total_intensity_km_per_mol": 8497, "highest_polar_longitudinal_frequency_cm-1": 1339, "lines": [{"frequency_cm-1": 64, "symmetry": "Ag", "relative_intensity": null, "raman_active": true, "kinetic_energy": "Ba 60%, O 36%"}, {"frequency_cm-1": 74, "symmetry": "Bg", "relative_intensity": null, "raman_active": true, "kinetic_energy": "Ba 56%, O 40%"}, {"frequency_cm-1": 102, "symmetry": "Ag", "relative_intensity": null, "raman_active": true, "kinetic_energy": "Ba 92%"}, {"frequency_cm-1": 120, "symmetry": "Bu (⊥ b)", "relative_intensity": 10, "raman_active": false, "kinetic_energy": "O 41%, Ba 37%"}, {"frequency_cm-1": 160, "symmetry": "Bg", "relative_intensity": null, "raman_active": true, "kinetic_energy": "O 54%, Ba 43%"}, {"frequency_cm-1": 163, "symmetry": "Au (∥ b)", "relative_intensity": 8, "raman_active": false, "kinetic_energy": "Ba 37%, V 30%, O 27%"}, {"frequency_cm-1": 170, "symmetry": "Ag", "relative_intensity": null, "raman_active": true, "kinetic_energy": "O 54%, Ba 44%"}, {"frequency_cm-1": 171, "symmetry": "Bu (⊥ b)", "relative_intensity": 7, "raman_active": false, "kinetic_energy": "Ba 36%, V 30%, O 28%"}, {"frequency_cm-1": 213, "symmetry": "Bg", "relative_intensity": null, "raman_active": true, "kinetic_energy": "O 100%", "motion": "turns BO₃ groups"}, {"frequency_cm-1": 219, "symmetry": "Bu (⊥ b)", "relative_intensity": 2, "raman_active": false, "kinetic_energy": "O 79%, V 20%", "motion": "turns BO₃ groups"}, {"frequency_cm-1": 231, "symmetry": "Au (∥ b)", "relative_intensity": 6, "raman_active": false, "kinetic_energy": "O 77%, V 21%", "motion": "turns BO₃ groups"}, {"frequency_cm-1": 246, "symmetry": "Au (∥ b)", "relative_intensity": 0, "raman_active": false, "kinetic_energy": "O 99%", "motion": "turns BO₃ groups"}, {"frequency_cm-1": 267, "symmetry": "Ag", "relative_intensity": null, "raman_active": true, "kinetic_energy": "O 84%", "motion": "shifts BO₃ groups"}, {"frequency_cm-1": 288, "symmetry": "Bg", "relative_intensity": null, "raman_active": true, "kinetic_energy": "O 90%", "motion": "stretches V–O"}, {"frequency_cm-1": 290, "symmetry": "Bu (⊥ b)", "relative_intensity": 17, "raman_active": false, "kinetic_energy": "V 52%, O 41%", "motion": "stretches V–O"}, {"frequency_cm-1": 303, "symmetry": "Ag", "relative_intensity": null, "raman_active": true, "kinetic_energy": "O 83%, B 17%", "motion": "shifts BO₃ groups"}, {"frequency_cm-1": 319, "symmetry": "Bu (⊥ b)", "relative_intensity": 14, "raman_active": false, "kinetic_energy": "V 59%, O 36%", "motion": "stretches V–O"}, {"frequency_cm-1": 338, "symmetry": "Au (∥ b)", "relative_intensity": 18, "raman_active": false, "kinetic_energy": "O 62%, V 35%", "motion": "stretches V–O"}, {"frequency_cm-1": 569, "symmetry": "Bg", "relative_intensity": null, "raman_active": true, "kinetic_energy": "O 91%", "motion": "bends BO₃ groups"}, {"frequency_cm-1": 571, "symmetry": "Au (∥ b)", "relative_intensity": 0, "raman_active": false, "kinetic_energy": "O 89%", "motion": "bends BO₃ groups"}, {"frequency_cm-1": 585, "symmetry": "Ag", "relative_intensity": null, "raman_active": true, "kinetic_energy": "O 91%", "motion": "bends BO₃ groups"}, {"frequency_cm-1": 592, "symmetry": "Bu (⊥ b)", "relative_intensity": 1, "raman_active": false, "kinetic_energy": "O 90%", "motion": "bends BO₃ groups"}, {"frequency_cm-1": 740, "symmetry": "Bu (⊥ b)", "relative_intensity": 10, "raman_active": false, "kinetic_energy": "B 82%, O 18%", "motion": "bends BO₃ groups"}, {"frequency_cm-1": 776, "symmetry": "Ag", "relative_intensity": null, "raman_active": true, "kinetic_energy": "B 80%, O 20%", "motion": "bends BO₃ groups"}, {"frequency_cm-1": 922, "symmetry": "Bu (⊥ b)", "relative_intensity": 0, "raman_active": false, "kinetic_energy": "O 99%", "motion": "stretches B–O symmetrically"}, {"frequency_cm-1": 935, "symmetry": "Ag", "relative_intensity": null, "raman_active": true, "kinetic_energy": "O 99%", "motion": "stretches B–O symmetrically"}, {"frequency_cm-1": 1188, "symmetry": "Bg", "relative_intensity": null, "raman_active": true, "kinetic_energy": "B 74%, O 26%", "motion": "stretches B–O antisymmetrically"}, {"frequency_cm-1": 1202, "symmetry": "Au (∥ b)", "relative_intensity": 98, "raman_active": false, "kinetic_energy": "B 76%, O 24%", "motion": "stretches B–O antisymmetrically"}, {"frequency_cm-1": 1213, "symmetry": "Ag", "relative_intensity": null, "raman_active": true, "kinetic_energy": "B 74%, O 26%", "motion": "stretches B–O antisymmetrically"}, {"frequency_cm-1": 1218, "symmetry": "Bu (⊥ b)", "relative_intensity": 100, "raman_active": false, "kinetic_energy": "B 75%, O 25%", "motion": "stretches B–O antisymmetrically"}]}, "ground_state": {"method": "r²SCAN+U", "program": "dft", "energy_above_hull_meV_per_atom": 0, "magnetic_order": "antiferromagnetic"}, "notes_on_the_results": {"notes": ["The second strongest line, at 1202 cm⁻¹, is 98% as strong as the strongest, so a small error could make them change places.", "The Born charges, as means over directions and each element's atoms, are 2.82 for Ba, 2.01 for V, 2.14 for B and −1.99 for O. A line's dipole needn't follow from the mean Born charges, since their principal values run from 0.54 to 2.94 for B and from −2.83 to −1.24 for O.", "The remaining notes are on the crystal's structure and ground state.", "The lowest calculated mixture of competing phases rests on the fitted energy of V, with which that metal's compounds are usually off by 0.1 eV for each of its atoms, and seldom by over 0.3. Alloys and other metal-rich compounds of V are left out in r²SCAN+U, and one of them might lower the mixture."]}, "run_times": {"this_property": ["r²SCAN+U finite-difference Γ-point phonons with their ground state (22 atoms, 60 k-points, spin-polarised): 6.0 min on 16 vCPUs (AMD EPYC).", "r²SCAN+U single point with Berry-phase polarisation, 34 runs (22 atoms, 120 k-points, spin-polarised): 14 to 76 s each on 16 vCPUs, summing to 24 min.", "HSE06 single point (22 atoms, 18 k-points, spin-polarised): 14 s on 16 vCPUs (AMD EPYC).", "HSE06 DFPT permittivity and Born charges with their ground state (22 atoms, 18 k-points, further k-points of its own for the field's response, spin-polarised): 2.0 min on 32 vCPUs (AMD EPYC).", "Together these used 9.2 vCPU-hours."]}}